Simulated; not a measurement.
{"formula": "Cs2AgBiBr6", "space_group": "Fm-3m", "property": "relaxed structure and ground state", "method": {"name": "rev-vdW-DF2", "program": "VASP 6.6.1", "in_general": "The crystal is relaxed with density functional theory in VASP, a plane-wave PAW code, using rev-vdW-DF2, a nonlocal van der Waals functional, with spin. DFT starts from a learned potential's guess (PET-MAD or PET-OMat) where that lies near the starting structure, and from the starting structure too where the guess goes far. A few collinear magnetic orders are tried wherever a moment survives, and the relaxation keeps the starting symmetry unless such an order lowers it. All this is at 0 K, for perfectly ordered crystals, without zero-point energy, spin–orbit coupling or a Hubbard U. VASP gives the energies, forces and stresses, and our own optimiser moves the atoms and the cell, with the stress corrected for the finite cutoff.", "caveats": ["Spin–orbit coupling, which is left out, may narrow or close this gap. In our tests on 266 insulators with bismuth, pooled over methods from PBE and r²SCAN to hybrids and G₀W₀, it took 0.45 eV off the gap in the median, and up to 1.7."]}, "structure": {"cell": {"a": 11.291}, "sites": [["Cs", "8c", 0.25, 0.25, 0.25], ["Ag", "4a", 0, 0, 0], ["Bi", "4b", 0.5, 0.5, 0.5], ["Br", "24e", 0.2468, 0, 0]], "relaxed_in": "rev-vdW-DF2", "starting_structure": "a calculated one from the Materials Project", "before_relaxation": {"space_group": "Fm-3m", "cell": {"a": 11.488}, "sites": [["Cs", "8c", 0.25, 0.25, 0.25], ["Ag", "4a", 0, 0, 0], ["Bi", "4b", 0.5, 0.5, 0.5], ["Br", "24e", 0.2492, 0, 0]]}}, "values": {"volume_Å3_per_atom": 35.99, "density_g_per_cm3": 4.9, "formation_energy_eV_per_atom": -1.155, "band_gap_eV": 1.2, "least_direct_gap_eV": 2.26, "magnetic_order": "none"}, "notes_on_the_results": {"notes": ["Relaxed Cs₂AgBiBr₆: space group Fm-3m, 10 atoms in the primitive cell, 35.99 Å³ per atom, 4.90 g/cm³", "Neighbours: Cs has 12 Br at 3.99 Å [CsBr₁₂ cuboctahedron]. Ag has 6 Br at 2.79 Å [AgBr₆ octahedron]. Bi has 6 Br at 2.86 Å [BiBr₆ octahedron]. Br has 1 Ag at 2.79 Å, 1 Bi at 2.86 Å (Ag–Br–Bi 180°) and 4 Cs at 3.99 Å.", "Formation energy: −1.155 eV per atom, from bcc Cs (space group Im-3m), fcc Ag (space group Fm-3m), rhombohedral Bi (space group R-3m) and solid Br₂ (space group Cmce).", "Magnetism: no moments survive from a start with parallel spins.", "Band gap (rev-vdW-DF2): 1.20 eV, indirect, from X to L. The least direct gap is 2.26 eV, at a point near k = (0.69, 0.5, 0.3). Spin–orbit coupling, which is left out, may narrow or close this gap. In our tests on 266 insulators with bismuth, pooled over methods from PBE and r²SCAN to hybrids and G₀W₀, it took 0.45 eV off the gap in the median, and up to 1.7. Here k is in the reciprocal axes of the conventional cell."]}, "run_times": {"this_calculation": ["VASP, rev-vdW-DF2 single point (10 atoms, 16 k-points, spin-polarised, light settings): 46 s on 16 vCPUs (AMD EPYC).", "The learned potential PET-OMat, finite-difference Hessian to precondition DFT's relaxation, 2 runs (10 atoms): 10 to 12 s each on 4 vCPUs (AMD EPYC).", "VASP, rev-vdW-DF2 relaxation, 2 runs (10 atoms): 2.5 min (4×4×4 k-mesh, 3 steps) and 3.1 min (16 k-points, 4 steps) on 16 vCPUs.", "VASP, rev-vdW-DF2 single point with band energies (10 atoms, 3×3×3 k-mesh, bands at 82 k-points): 3.2 min on 16 vCPUs (AMD EPYC).", "Together these used 2.6 vCPU-hours."]}}